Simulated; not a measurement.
{"formula": "WAl12", "space_group": "Im-3", "property": "vacancy", "of": {"defect": "Al vacancy", "charge": 0}, "method": {"name": "r²SCAN supercell, relaxed in a fixed cell", "program": "dft", "known_error": "In 25 pure metals the vacancy's energy was 0.3 eV from the measured one on average and up to 1.1 eV off; no alloy or metallic compound was checked, and of magnetic compounds only two oxides, whose O vacancies were 0.3 and 0.9 eV too high."}, "notes": ["It is in a supercell of 52 atoms that repeats every 10.7 Å.", "The values leave out spin–orbit coupling."], "caution": "Some of these results are doubtful; see the notes after them.", "structure": {"cell": {"a": 7.539}, "sites": [["W", "2a", 0, 0, 0], ["Al", "24g", 0, 0.1869, 0.3074]], "relaxed_in": "r²SCAN", "starting_structure": "a calculated one from the Materials Project"}, "values": {"formation_energy_with_its_atom_put_in_its_element_eV": 1.8, "the_same_with_no_atom_moved_eV": 1.94, "element_as": "fcc Al (space group Fm-3m)", "change_of_net_moment_muB": 0.0}, "ground_state": {"method": "r²SCAN", "program": "dft", "energy_above_hull_meV_per_atom": 17, "magnetic_order": "none"}, "notes_on_the_results": {"notes": ["Relaxing moves the nearest atoms: 1 W by 0.07 Å outwards; 10 Al by between 0.10 Å inwards and 0.04 Å outwards.", "A learned potential (PET-OMat) gave DFT its first guess, and found no other low minimum by pushing the atoms around this vacancy.", "The crystal lies above a mixture that has elemental Al, so Al's chemical potential in it may be above the element's, which would raise the energy by as much."]}, "run_times": {"this_property": ["The learned potential PET-OMat, relaxations of a supercell with a vacancy (51 atoms, 1 defect position): 16 s on 16 vCPUs (Intel Xeon).", "r²SCAN relaxation in a fixed cell, 2 runs (16 k-points, 4 steps): 21 s (52 atoms) and 30 s (51 atoms) on 16 vCPUs (AMD EPYC).", "r²SCAN single point, 4 runs (51 atoms): from 12 s (16 k-points) to 96 s (6×6×6 k-mesh) on 16 vCPUs (AMD EPYC), summing to 2.8 min.", "r²SCAN single point, 2 runs (13 atoms): 5 s (4×4×4 k-mesh) and 11 s (864 k-points) on 4 vCPUs (AMD EPYC).", "Together these used 64 vCPU-minutes.", "Its runs, timed or not, include those on the perfect crystal, but not any shared ones behind its element's energy."]}}